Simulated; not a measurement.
{"material": "amorphous SiO₂/largely crystalline HfO₂ with an oxide layer of 50% Ba and 50% La, at 3.6×10¹⁴ cations/cm²", "family": "thinner and thicker dipole layers between amorphous silica and largely crystalline hafnia", "design": {"dopant": "La", "codopant": "Ba", "share": 50, "cations": 4}, "added_cations_1e14_per_cm2": {"Ba": 1.81, "La": 1.81}, "method": "Learned potentials made this structure. NEP89 quenched the two films, and PET-MAD relaxed them, and then, with every mass set to 25 u, melted the middle of the stack at 5000 K, held it at 3200 K for 4.5 ps, cooled it to 1400 K in 9 ps and then to 100 K, and relaxed it. r²SCAN at 500 eV (PAW, Γ point, dipole correction) then relaxed it for up to 12 steps, towards 0.12 eV/Å. Atoms tagged 0 stayed where the potentials put them, and those tagged 2 moved as one body. The undoped stacks' and crystalline oxides' values were calculated beforehand in the DFT code, with the same PAW files. A threshold shift is the vacuum step of a blank, which is the same stack with a layer of HfO₂, less this stack's. The blank's layer has as many cations as this one. What HSE06 adds to the blank is taken from a blank with eight. No cell was tested for whether bonds still join the silica to the hafnia.", "check_against_measurements": "At this dose the method failed its check. With La, Al and Y, mean shifts from the blank were 0.165 V off, where predicting no shift gives 0.166, though the three came out in the measured order. From the stack with no layer, which wasn't the check's zero, they were 0.05 V off. The measured values were interpolated or scaled from other doses, and the other elements and quantities are unchecked at this one. No measured shift was compared for Ba. Measured with La alone, in other stacks: −55 mV for each 10¹⁴/cm² (Suarez-Segovia et al., IEEE Electron Device Letters), and −0.35 V from a cap of unknown dose (Sato et al., VLSI Symposium 2008).", "limits": "There is no silicon channel, gate metal or fixed charge, and the layer was put at the interface by hand. The potentials have no explicit long-range electrostatics. PET-MAD's energies favour large dipoles more than r²SCAN's do, so it probably exaggerates differences between layers. The slab's free faces can set its gap. The melt's height is fixed by an assumed volume for each oxide, which the added thickness mostly repeats.", "note": "This is one small glass. Its step scatters from glass to glass by 0.6 to 1.2 V, depending on the layer, so only the mean of many is a prediction. A state's shares are as the DFT code divides it among the atoms, and another division would give other shares.", "zero_of_the_shifts": "The blank only adds HfO₂ to HfO₂, which should shift nothing, yet its vacuum step lies 0.21 ± 0.05 V from that of the stack with no layer, for an unknown cause. So the zero of these shifts is unsure by about that much, and those from the blank were mostly more negative than the measured ones.", "threshold_shift_of_all_cells_V": {"mean": -0.642, "standard_error": 0.069, "cells": 128, "mean_from_the_stack_with_no_layer": -0.429}, "r2SCAN": {"vacuum_step_hafnia_less_silica_eV": 0.358, "slab_gap_eV": 3.555, "highest_filled_state_shares": {"O": 0.95, "Si": 0.0, "Hf": 0.05, "La": 0.0, "Ba": 0.0}, "lowest_empty_state_shares": {"O": 0.65, "Si": 0.14, "Hf": 0.04, "La": 0.09, "Ba": 0.08}, "threshold_shift_V": -2.224, "largest_force_left_eV_per_angstrom": 0.058, "dopants": {"Ba": {"effective_coordination_number": 3.92, "oxygen_bond_angstrom": 2.586, "share_of_its_oxygens_on_Si": 0.4, "share_of_its_oxygens_on_Hf": 0.7}, "La": {"effective_coordination_number": 6.37, "oxygen_bond_angstrom": 2.443, "share_of_its_oxygens_on_Si": 0.33, "share_of_its_oxygens_on_Hf": 0.83}}, "Si_O_Si_bridges": 45, "oxygens_on_one_Si": 6, "O_O_bonds": 0}, "structure_from_the_learned_potentials": {"cell_angstrom": [10.5, 10.5, 28.0], "elements": "O Si O O Si Si O O O O O Si O Si O Si O O Si O O O O Si Si O Si O Si O Si O O O Si Si O O Si O O O Si O Si O Si Si Si O O O Si Si O O O Si O O O O O O O Si O O O O O O O O O Hf Hf O O O O O O O O Hf O O O O O O O Hf O O O O O O Hf Hf O O O O Hf O Hf Hf O O O Hf Hf O O O O Hf O O O Hf O Hf O O O Hf Hf Hf O Hf O Hf O Hf Hf Hf Hf O O Hf La Ba O O O La O O Ba", "tags": "100000110010011000101101101111001010101110010001001100001110001000001010212211122222122112221212211112211111122111121221112122222222221111221111111111111", "positions_angstrom": [[8.312, 9.484, 9.606], [5.124, 1.172, 6.205], [5.323, 3.706, 8.543], [8.865, 1.651, 5.908], [7.66, 2.62, 6.426], [10.136, 1.412, 6.878], [5.506, 1.171, 12.778], [1.141, 0.726, 12.47], [8.237, 4.099, 6.174], [4.528, 6.225, 8.549], [1.665, 9.846, 10.278], [8.641, 9.618, 8.034], [7.549, 8.554, 5.183], [1.8, 1.841, 13.458], [2.574, 2.914, 12.395], [0.167, 6.698, 8.569], [8.772, 8.165, 7.332], [3.753, 8.69, 9.01], [3.014, 10.095, 9.422], [9.89, 0.076, 7.756], [1.362, 4.956, 11.567], [2.872, 1.2, 14.476], [0.75, 8.021, 7.772], [9.625, 7.783, 11.336], [0.51, 0.054, 11.166], [2.434, 0.303, 8.068], [7.157, 8.784, 10.503], [8.003, 7.89, 11.562], [2.299, 3.75, 10.994], [3.464, 4.385, 10.068], [5.025, 7.752, 8.593], [9.002, 6.321, 5.364], [6.177, 1.81, 10.272], [10.246, 2.674, 7.906], [6.301, 2.208, 13.91], [6.013, 2.256, 8.739], [9.927, 6.46, 12.213], [3.163, 4.462, 7.145], [10.439, 2.658, 9.62], [9.759, 3.916, 10.519], [6.245, 9.83, 11.28], [3.552, 1.296, 5.824], [1.809, 5.321, 6.843], [0.625, 2.389, 14.464], [9.44, 5.14, 6.392], [1.423, 5.681, 8.396], [2.34, 0.419, 6.458], [10.261, 4.834, 11.867], [8.935, 7.883, 5.724], [7.305, 10.165, 7.31], [3.998, 0.428, 10.469], [5.654, 3.635, 13.725], [4.047, 4.688, 8.537], [1.264, 8.144, 6.223], [5.156, 1.198, 7.842], [0.493, 4.634, 6.123], [6.226, 7.812, 9.652], [5.427, 0.731, 11.22], [10.133, 1.179, 10.322], [9.471, 5.82, 7.87], [0.996, 1.225, 6.053], [10.416, 8.448, 5.32], [10.179, 9.244, 11.747], [2.024, 6.709, 5.977], [6.22, 2.295, 5.714], [6.49, 9.203, 6.262], [7.465, 2.416, 8.03], [5.609, 8.139, 7.117], [10.159, 7.298, 9.924], [2.268, 9.375, 5.936], [1.528, 2.812, 9.914], [5.518, 10.246, 5.527], [4.452, 5.02, 22.767], [3.03, 5.019, 19.039], [6.936, 10.269, 21.0], [8.411, 3.269, 22.386], [9.387, 6.8, 18.684], [5.549, 8.436, 19.067], [5.719, 3.37, 17.205], [1.686, 3.266, 21.001], [4.454, 8.518, 22.764], [6.933, 3.27, 21.004], [9.658, 3.278, 20.799], [4.454, 1.519, 22.764], [2.939, 9.855, 16.815], [5.821, 5.02, 21.294], [4.411, 10.271, 20.807], [3.112, 1.526, 18.544], [8.026, 6.917, 17.098], [1.686, 6.766, 21.003], [2.011, 1.514, 22.814], [9.706, 1.521, 22.753], [8.23, 1.516, 18.98], [0.572, 5.016, 21.286], [5.969, 1.414, 15.316], [7.266, 8.52, 22.815], [2.011, 5.014, 22.816], [0.269, 10.005, 17.116], [2.773, 6.722, 17.067], [5.557, 1.551, 19.132], [1.558, 5.09, 17.613], [0.576, 8.515, 21.284], [4.407, 6.771, 20.808], [5.582, 5.051, 19.161], [7.974, 10.25, 17.146], [2.909, 3.651, 16.921], [6.812, 1.457, 17.431], [0.287, 1.559, 19.016], [6.814, 8.564, 17.401], [0.576, 1.515, 21.283], [7.266, 1.518, 22.814], [6.381, 8.564, 15.373], [8.336, 4.909, 18.69], [9.42, 10.28, 18.651], [4.218, 3.3, 18.647], [2.011, 8.517, 22.814], [0.273, 6.783, 17.174], [6.935, 6.769, 21.004], [1.688, 10.266, 20.998], [9.171, 3.293, 14.956], [5.48, 6.524, 17.064], [8.417, 2.6, 16.785], [9.704, 5.021, 22.76], [9.49, 3.134, 18.608], [9.706, 8.517, 22.755], [8.412, 6.767, 22.388], [4.406, 3.274, 20.809], [9.659, 6.77, 20.799], [7.264, 5.019, 22.817], [3.157, 3.265, 22.393], [8.412, 10.267, 22.384], [5.823, 1.518, 21.292], [9.662, 10.27, 20.799], [3.158, 10.265, 22.39], [0.322, 8.47, 19.183], [6.906, 5.079, 17.317], [3.007, 8.494, 18.997], [4.215, 6.713, 18.683], [3.158, 6.765, 22.393], [5.824, 8.519, 21.292], [4.08, 10.266, 18.698], [7.883, 4.795, 15.493], [8.315, 8.538, 18.952], [1.574, 8.449, 17.564], [4.664, 10.059, 15.033], [4.119, 4.812, 14.996], [7.932, 2.195, 13.873], [0.175, 3.673, 16.909], [5.455, 10.292, 17.244], [1.594, 1.509, 16.699], [9.722, 4.276, 13.245], [0.306, 5.006, 19.186], [8.304, 7.066, 14.521]]}, "structure_after_r2SCAN": {"cell_angstrom": [10.5, 10.5, 28.0], "elements": "O Si O O Si Si O O O O O Si O Si O Si O O Si O O O O Si Si O Si O Si O Si O O O Si Si O O Si O O O Si O Si O Si Si Si O O O Si Si O O O Si O O O O O O O Si O O O O O O O O O Hf Hf O O O O O O O O Hf O O O O O O O Hf O O O O O O Hf Hf O O O O Hf O Hf Hf O O O Hf Hf O O O O Hf O O O Hf O Hf O O O Hf Hf Hf O Hf O Hf O Hf Hf Hf Hf O O Hf La Ba O O O La O O Ba", "tags": "100000110010011000101101101111001010101110010001001100001110001000001010212211122222122112221212211112211111122111121221112122222222221111221111111111111", "positions_angstrom": [[8.304, 9.484, 9.599], [5.124, 1.172, 6.205], [5.323, 3.706, 8.543], [8.865, 1.651, 5.908], [7.66, 2.62, 6.426], [10.136, 1.412, 6.878], [5.381, 1.043, 12.678], [1.29, 0.643, 12.268], [8.237, 4.099, 6.174], [4.528, 6.225, 8.549], [1.574, 9.718, 10.152], [8.641, 9.618, 8.034], [7.549, 8.554, 5.183], [1.835, 1.761, 13.303], [2.638, 2.876, 12.316], [0.167, 6.698, 8.569], [8.772, 8.165, 7.332], [3.753, 8.69, 9.01], [2.958, 10.054, 9.402], [9.89, 0.076, 7.756], [1.347, 4.894, 11.556], [2.871, 1.105, 14.327], [0.75, 8.021, 7.772], [9.612, 7.769, 11.326], [0.485, -0.003, 11.069], [2.434, 0.303, 8.068], [7.154, 8.741, 10.47], [7.989, 7.856, 11.536], [2.298, 3.715, 10.954], [3.447, 4.392, 10.045], [5.025, 7.752, 8.593], [9.002, 6.321, 5.364], [6.142, 1.76, 10.248], [10.246, 2.674, 7.906], [6.272, 2.029, 13.767], [6.013, 2.256, 8.739], [9.983, 6.449, 12.162], [3.163, 4.462, 7.145], [10.432, 2.64, 9.606], [9.754, 3.902, 10.467], [6.149, 9.754, 11.15], [3.552, 1.296, 5.824], [1.809, 5.321, 6.843], [0.581, 2.282, 14.177], [9.44, 5.14, 6.392], [1.423, 5.681, 8.396], [2.34, 0.419, 6.458], [10.241, 4.805, 11.831], [8.935, 7.883, 5.724], [7.305, 10.165, 7.31], [3.901, 0.413, 10.43], [5.631, 3.46, 13.612], [4.047, 4.688, 8.537], [1.264, 8.144, 6.223], [5.156, 1.198, 7.842], [0.493, 4.634, 6.123], [6.267, 7.741, 9.601], [5.351, 0.662, 11.137], [10.111, 1.156, 10.273], [9.471, 5.82, 7.87], [0.996, 1.225, 6.053], [10.416, 8.448, 5.32], [10.149, 9.235, 11.718], [2.024, 6.709, 5.977], [6.22, 2.295, 5.714], [6.49, 9.203, 6.262], [7.465, 2.416, 8.03], [5.609, 8.139, 7.117], [10.107, 7.316, 9.887], [2.268, 9.375, 5.936], [1.524, 2.784, 9.875], [5.518, 10.246, 5.527], [4.251, 4.671, 22.417], [2.816, 4.7, 18.705], [6.735, 9.919, 20.65], [8.21, 2.92, 22.037], [9.172, 6.464, 18.356], [5.331, 8.082, 18.709], [5.5, 3.024, 16.891], [1.485, 2.916, 20.651], [4.253, 8.168, 22.414], [6.732, 2.921, 20.654], [9.457, 2.928, 20.449], [4.253, 1.17, 22.414], [2.748, 9.515, 16.455], [5.62, 4.671, 20.944], [4.21, 9.922, 20.457], [2.909, 1.175, 18.229], [7.749, 6.583, 16.849], [1.485, 6.416, 20.653], [1.811, 1.164, 22.464], [9.505, 1.172, 22.403], [8.038, 1.177, 18.688], [0.372, 4.667, 20.936], [5.95, 1.13, 15.094], [7.065, 8.171, 22.465], [1.81, 4.664, 22.466], [0.064, 9.658, 16.753], [2.541, 6.382, 16.704], [5.341, 1.215, 18.807], [1.351, 4.762, 17.28], [0.375, 8.166, 20.934], [4.206, 6.422, 20.459], [5.376, 4.716, 18.819], [7.791, 9.934, 16.816], [2.696, 3.319, 16.623], [6.623, 1.141, 17.152], [0.093, 1.22, 18.648], [6.623, 8.278, 17.099], [0.375, 1.166, 20.933], [7.066, 1.169, 22.464], [6.193, 8.245, 15.068], [8.134, 4.571, 18.381], [9.234, 9.947, 18.312], [4.008, 2.964, 18.319], [1.811, 8.168, 22.465], [0.019, 6.449, 16.79], [6.734, 6.419, 20.655], [1.488, 9.917, 20.648], [9.093, 3.077, 14.797], [5.209, 6.098, 16.682], [8.206, 2.312, 16.513], [9.504, 4.672, 22.41], [9.278, 2.804, 18.304], [9.505, 8.168, 22.405], [8.211, 6.418, 22.038], [4.205, 2.925, 20.459], [9.458, 6.421, 20.449], [7.063, 4.669, 22.467], [2.956, 2.916, 22.043], [8.211, 9.918, 22.035], [5.622, 1.169, 20.943], [9.461, 9.92, 20.449], [2.957, 9.916, 22.04], [0.122, 8.119, 18.82], [6.685, 4.727, 17.019], [2.788, 8.148, 18.639], [4.003, 6.369, 18.329], [2.957, 6.416, 22.043], [5.623, 8.17, 20.942], [3.866, 9.911, 18.37], [7.788, 4.524, 15.255], [8.115, 8.224, 18.627], [1.364, 8.109, 17.202], [4.546, 9.821, 14.745], [3.889, 4.556, 14.722], [7.891, 1.987, 13.624], [-0.044, 3.348, 16.569], [5.268, 9.976, 16.94], [1.417, 1.17, 16.434], [9.619, 4.276, 13.171], [0.102, 4.675, 18.835], [8.273, 6.776, 14.382]]}, "run_times": ["melt and quench of 2 cells with the learned potential PET-MAD, 64 runs (153 atoms): 1,863 to 4,908 s each on 4 vCPUs (AMD EPYC, Intel Xeon).", "r²SCAN relaxation, 128 runs (153 atoms): 119 to 816 s each on 16 vCPUs (AMD EPYC, Intel Xeon).", "HSE06 single point, 4 runs (153 atoms): 329 to 444 s each on 16 vCPUs (AMD EPYC)."]}